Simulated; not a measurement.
{"formula": "BaAg4Ga2", "space_group": "Cmmm", "property": "optical response and colour of a metal", "method": {"name": "r²SCAN", "program": "dft", "known_error": "In our tests on 21 metals, its reflectance near 633 nm missed the measured one by 4 percentage points in the median, but by 19 to 28 in copper, TiN and AuAl₂, and in an earlier test by 38 in VN."}, "notes": ["The spectrum is that of independent particles, without local fields or spin–orbit coupling. The free electrons' damping isn't calculated, but taken as 0.1 eV. The transitions between bands are smeared by 0.1 eV, and their lifetimes, which would smooth peaks and dips, are left out.", "A reflectance is a flat surface's at normal incidence, and the colour is that of its mirror reflection in daylight. They and ε are means over polarisations. The film is free-standing and has that mean ε, and the sunlight is AM1.5G. The sphere is far smaller than the wavelength, and a value for a range is a mean over photon energy.", "r²SCAN puts the filled d bands of Ag too high, so any transitions from them begin too low, in a true metal by some tenths of an eV.", "The lowest plasmon is taken as the first energy at which ε₁ rises through zero with an ε₂ under 2, or under 5 if that zero is sharp. The strongest peak of energy loss can lie far higher."], "structure": {"cell": {"a": 4.707, "b": 13.682, "c": 4.726}, "sites": [["Ba", "2a", 0, 0, 0], ["Ag", "4i", 0, 0.3105, 0], ["Ag", "4j", 0, 0.1907, 0.5], ["Ga", "4j", 0, 0.4021, 0.5]], "relaxed_in": "r²SCAN", "starting_structure": "a calculated one from the Alexandria database"}, "values": {"unscreened_plasma_energy_of_free_electrons_eV": 4.99, "least_unscreened_plasma_energy_over_polarisations_eV": 4.67, "polarisation_of_plasmon_and_onset": "along b", "lowest_plasmon_eV": 7.38, "interband_onset_eV": null, "reflectance_percent": {"450 nm": 59, "550 nm": 60, "633 nm": 58, "650 nm": 58}, "permittivity_at_633_nm": {"ε1": -5.6, "ε2": 16}, "interband_ε2": {"0.5 eV": 50, "0.75 eV": 39, "1 eV": 26, "1.25 eV": 21, "1.5 eV": 17, "2 eV": 15, "3 eV": 7.2, "5 eV": 4.5}, "plasmonic_quality_−ε1/ε2_at_633_nm": 0.34, "colour_CIELAB": {"L*": 82, "a*": -2, "b*": 1, "C*": 2}, "sunlight_absorbed_by_an_opaque_piece_percent": 37, "daylight_through_a_10_nm_film_percent": 29, "width_of_hyperbolic_range_eV": 0.0, "absorption_of_a_small_sphere_in_water_um2_per_um3": {"400 to 700 nm": 22, "700 to 1350 nm": 6.6}, "mean_interband_ε2_from_800_to_2500_nm": 29}, "ground_state": {"method": "r²SCAN", "program": "dft", "energy_above_hull_meV_per_atom": 25, "magnetic_order": "none"}, "notes_on_the_results": {"notes": ["The free electrons' plasma energy is 4.99 eV (4.7 along a, 5.3 along b and 5.0 along c). The plasmon is given for light polarised along b, where the crystal conducts best. With the transitions between bands, the lowest plasmon lies at 7.38 eV, where that polarisation's ε₁ rises through zero and ε₂, with the free electrons' part, is 1.9. By axis, the lowest plasmons are: 7.94 eV (a zero at 1.35 eV is too damped) along a, 7.38 eV along b and none under 8 eV (a zero at 1.84 eV is too damped) along c.", "For light polarised along b, the ε₂ of the transitions between bands is already over 1 at 0.3 eV, the lowest energy that is looked at, so no onset is given. A clear window, in which it stays under 1 just above the plasmon, is looked for only where the plasmon lies under 5 eV.", "At 633 nm, by axis, ε is −3.2 + 24i along a, −16 + 14i along b and 2.5 + 11i along c. Depending on the polarisation, it reflects 59% along a, 74% along b and 40% along c, a contrast of 34 points.", "Between 0.5 and 5 eV, a small sphere of it in water absorbs with its most prominent peak at 3.12 eV, where its cross-section for each volume is 49 μm² per μm³ and ε is −3.5 + 5.7i for the polarisation that absorbs most. By 5 eV that cross-section has risen further, to 95. The sphere's plasmon needs ε₁ near −3.5 and a small ε₂.", "From 1.35 eV to 2.35 eV, ε₁ is negative for one polarisation and positive for another, and that is the widest of several such stretches. But to count as hyperbolic it has to be larger in size than ε₂ in both, and no such range is 0.05 eV wide. Within that stretch it comes nearest at 2.08 eV, where ε is −5.7 + 19i along a, −15 + 11i along b and 5.0 + 14i along c."]}, "run_times": {"this_property": ["r²SCAN single point with independent-particle optics (7 atoms, 400 k-points, 100-point k-mesh for the optics, 107 bands, k·p interpolation between the k-points): 71 s on 4 vCPUs (AMD EPYC)."]}}